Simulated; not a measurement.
{"reaction": "[WO₃(OH)]⁻ + C₆H₆O ⇌ [WO₂(C₆H₅O)(OH)₂]⁻", "what": "Exchange of hydroxide, oxide or water for C₆H₆O, to give W(VI) with 1 × phenolate, at a net charge of −1", "ligand": {"name": "phenolate", "as_a_neutral_molecule": "C₆H₆O", "SMILES_without_its_movable_protons,_and_with_its_donors_numbered": "[O-:1]c1ccccc1"}, "about": "An equilibrium in water at 25 °C and infinite dilution, of the sort that decides what wet etches, cleans and polishes dissolve and keep in solution. A complex here has one central atom, and is given in its lowest form found, with whatever number of bound waters that has. Ions and ligands are crossed to fill series, so many of these species would really precipitate, polymerise or react further, or form too slowly to be seen, and none of that is considered.", "series": ["Exchange of hydroxide, oxide or water for C₆H₆O, to give M(VI) with 1 × phenolate, at a net charge of −1", "Exchange of hydroxide, oxide or water for L, with a charge of 0, to give W(VI) with 1 × L, at a net charge of −1", "Exchange of hydroxide, oxide or water for C₆H₆O, to give W(VI) with n × phenolate, at a net charge of −1", "Exchange of hydroxide, oxide or water for C₆H₆O, to give W(VI) with 1 × phenolate, at a net charge of q"], "method": {"solvent": "There are two models of the water, both inside a continuum. The fuller one gives each solute 12 explicit outer waters, beyond any that are bound to its centre. The other has no outer waters. The continuum has no hydrogen bonds, and hydrates small or highly charged ions too weakly, so without outer waters a reaction that neutralises charge is often too favourable by many powers of ten.", "structures": "The learned potential OrbMol-v2, with a cheap continuum and corrections from DFT, searched the number of bound waters, the donors, the protons' places, the shape and the conformation. The lowest forms were then relaxed in B3LYP-D4 by PySCF, in C-PCM water with SMD's radii, with def2-SVP on H to F, def2-TZVP on heavier atoms (less the main groups' f functions), and diffuse functions on N, chalcogens and halogens. They were ranked by their free energy in ωB97M-V, the main method, less 8 kJ/mol for each bound water, which is our estimate of its gain from outer waters. The lowest was given outer waters, as were any close second and any likely form with one or two more bound waters, which may last only among outer ones. The lowest of those was then taken, by that method and the potential's vibrations, or by DFT's own where those were in doubt. It's used in every method. The model with no outer waters uses the form from which that cluster was begun, which needn't be its own lowest. Except under its clusters, a species is described below as it is with no outer waters.", "outer_waters": "The learned potential searched about 250 arrangements of the outer waters on that form, and B3LYP-D4 relaxed the whole of the likeliest cluster in which the solute keeps its protons and ligands. Its vibrations are from one-sided differences of DFT's forces, less the potential's estimate of their anharmonic error. A solute X has the chemical potential of X(H₂O)₁₂, less that of (H₂O)₁₂ at a twelfth of the liquid's concentration. One minimum so stands for the liquid's many arrangements. Bound waters may come off as it relaxes, which leaves more than 12 outer ones, and those further ones are subtracted at water's own chemical potential. The solute's conformation isn't searched again among the waters, so it may keep an inner hydrogen bond that they would really open. A free ligand, or an ion with only water's ligands, usually has the mean of two or three independent searches. Any CCSD(T) value with outer waters is ωB97M-V's, plus what CCSD(T) changes in the reaction without them, in which each proton is for this counted as H₃O⁺ less H₂O. There is none if a species has another form among the waters.", "free_energies": "All methods share the terms for nuclear motion: a rigid rotor with B3LYP-D4's unscaled harmonic vibrations, from differences of its forces, with Grimme's free-rotor entropy for modes under about 100 cm⁻¹. Small imaginary wavenumbers, which waters' nearly free turns often give, count as real. The terms include the spin's multiplicity and the symmetry number, which for a complex and its clusters is that of its donors on the nearest ideal polyhedron, halved if it's chiral and its ligand isn't. A linear complex has the whole molecule's, if that is larger. Other forms, conformers and orbital degeneracy aren't counted. Solutes are at 1 mol/L, and water is the pure liquid.", "stand_ins": "So it searched again, with a closed-shell element standing in for the centre, for the forms and outer waters of [WO₃(OH)]⁻, and for the forms and outer waters of [WO₂(C₆H₅O)(OH)₂]⁻. DFT relaxed both results with the real element, and the second was taken if it was clearly lower or a new form.", "energies": "Final energies are single points by PySCF, in the def2-TZVPD basis with density fitting, in SMD's continuum of water at 25 °C, with SMD18's radii for Br and I and at least 2 Å for each metal. Elements past Kr have def2's scalar-relativistic core potentials, and there is no other relativity, no spin–orbit coupling and no counterpoise correction. The second continuum is C-PCM, with 1.2 times the van der Waals radii (1.32 Å for H, and at least 2.4 Å for metals) and no surface tensions. The values in a vacuum are on the same structures. There most ions with two or more negative charges don't bind their last electrons, which only the basis holds in. CCSD(T) is a composite estimate of its basis limit in a vacuum, with ωB97M-V's solvation energy added: Hartree–Fock in quadruple zeta, MP2's correlation extrapolated from triple and quadruple zeta (both by PySCF), and Psi4's DLPNO-CCSD(T) less its local MP2 in triple zeta, with its normal cut-offs, but for a tight one on pairs and looser ones on triples. The bases are jun-cc-pV(n+d)Z for H, B to F and Al to Cl, cc-pwCVnZ for the d block, and aug-cc-pwCVnZ less its highest diffuse shell for the heavier p block, with core potentials from Cu on. The d block's outer cores and the heavier p block's d shells are correlated, and other cores are frozen. On 14 small reactions of ours, the local approximation was 0.014 eV (0.6% of their mean size) from canonical CCSD(T) on average, and at most 0.04 eV (3%), and bound every complex a little too weakly. The local approximation can err more for a metal's oxo ions than for other species. On seven such reactions it was within 0.04 eV of canonical CCSD(T) for four, and off by 1.0, 2.2 and 2.3 powers of ten for the rest, the last being for HMnO₄'s pKa with no outer waters, which it puts at −2.0 against the canonical −4.3 (about 50% off).", "water": "With outer waters, a water molecule's chemical potential is the step from (H₂O)₁₂ to (H₂O)₁₃, by the means of about 16 searches of each. Without them, it's that of one molecule in the continuum, at 55.34 mol/L.", "properties": "Charges, spins and Wiberg's bond orders are of ωB97M-V's orbitals in SMD, in intrinsic atomic orbitals that are built on the free atoms' Hartree–Fock orbitals. The frontier levels are that calculation's too, where the lowest empty one is often a diffuse state, and the dipole is about the centre of mass.", "tests": "Of 464 species that were searched again with twice the starts, 13 came out over 14 kJ/mol lower with outer waters, which is 2.5 powers of ten in a constant, and 13 as much higher. The largest fall was 25 kJ/mol. Of 925 searches of outer waters on ions that had several, 1 ended over 25 kJ/mol above their middle one, or the lower of two. Such a stray is left out, but wouldn't be noticed in a complex with a ligand, which nearly always has only one. In 189 reactions with no outer waters, ωB97M-V/def2-QZVPPD was 2.9 kJ/mol from the main method on average (4.2% of their free energies' mean size). In 189 reactions with no outer waters, ωB97M-V by Psi4 was 0.9 kJ/mol from the main method on average (1.3% of their free energies' mean size).", "runs": "The runs below include those on rival forms, whose warnings needn't apply to the forms that are used."}, "results": [{"model": "with 12 outer waters", "equation": "[WO₃(OH)]⁻ + C₆H₆O ⇌ [WO₂(C₆H₅O)(OH)₂]⁻", "known_error": "We found too few measured constants of this sort to check it. As a rough guide, this is the check of our binding constants. Against 553 binding constants that were measured, or follow from measured constants, ωB97M-V's values with 12 outer waters were 2.5 powers of ten off on average (50% of their mean size), with a mean error of +1.8.", "scatter": "Independent searches of one solute's outer waters scatter by about 6 kJ/mol, which here is a standard deviation of about 1.4 in the value.", "log₁₀ K of exchange": {"ωB97M-V": -1.2, "PBE0-D3(BJ)": -4.2, "r²SCAN-D4": -2.5, "CCSD(T)": -2.2}, "agreement": "The 4 methods agree in sign, and span 3.0, or 250% of ωB97M-V's value. They share the structures and the model of the water, whose errors aren't in that spread."}, {"model": "with no outer waters", "equation": "[WO₃(OH)]⁻ + C₆H₆O ⇌ [WO₂(C₆H₅O)(OH)₂]⁻", "known_error": "We found too few measured constants of this sort to check it. As a rough guide, this is the check of our binding constants. Against 553 binding constants that were measured, or follow from measured constants, ωB97M-V's values with no outer waters were 9.3 powers of ten off on average (185% of their mean size), with a mean error of +9.3.", "log₁₀ K of exchange": {"ωB97M-V": -4.0, "PBE0-D3(BJ)": -4.4, "r²SCAN-D4": -3.2, "LC-ωPBE-D3(BJ)": -3.8, "CCSD(T)": -5.1}, "agreement": "The 5 methods agree in sign, and span 1.9, or 47% of ωB97M-V's value. They share the structures and the model of the water, whose errors aren't in that spread.", "in_another_continuum": {"ωB97M-V in C-PCM": -2.0}}], "free_energy's_parts_kJ_per_mol": {"ωB97M-V energy in a vacuum": -81.1, "ωB97M-V SMD solvation": 57.1, "B3LYP-D4 nuclear motion, with spin and symmetry": 46.9, "total with no outer waters": 22.8, "ωB97M-V change to the model with outer waters": -16.0, "total with 12 outer waters": 6.8}, "species": [{"species": "[WO₃(OH)]⁻", "spin": "singlet", "coordination_number": 4, "shape": "tetrahedral", "bonds_to_the_centre": [{"donor": "O", "B3LYP-D4_lengths_Å": [1.763, 1.764, 1.764], "ωB97M-V_bond_orders": [1.48, 1.46, 1.46]}, {"donor": "OH", "B3LYP-D4_lengths_Å": [1.92], "ωB97M-V_bond_orders": [0.77]}], "ωB97M-V_charges_e": {"W": 2.06, "O, on average": -0.88, "OH": -0.44}, "most_positive_proton": {"on": "O", "ωB97M-V_charge_e": 0.421, "B3LYP-D4_bond_length_Å": 0.972}, "ωB97M-V_levels_eV": {"highest filled": -10.281, "lowest empty": 0.87}, "ωB97M-V_dipole_D": 5.67, "ωB97M-V_SMD_solvation_energy_kJ_per_mol": -296.2, "CCSD_T1_diagnostic": 0.0234, "B3LYP-D4_zero_point_energy_kJ_per_mol": 54.7, "symmetry_number": 3, "searched": {"relaxations by the learned potential": 528, "constitutions ranked by DFT": 26, "forms that DFT began to relax": 17}, "other_forms": [{"form": "[WO₂(OH)₃]⁻", "spin": "singlet", "shape": "trigonal bipyramidal", "donors": {"O": 2, "OH": 3}, "free_energy_above_it_with_no_outer_waters_kJ_per_mol": {"ωB97M-V": 18.7, "PBE0-D3(BJ)": 23.8, "r²SCAN-D4": 16.5, "LC-ωPBE-D3(BJ)": 19.2}}, {"form": "[WO₂(OH)₃(H₂O)]⁻", "spin": "singlet", "shape": "octahedral", "donors": {"O": 2, "OH": 3, "H₂O": 1}, "free_energy_above_it_with_no_outer_waters_kJ_per_mol": {"ωB97M-V": 30.1, "PBE0-D3(BJ)": 40.4, "r²SCAN-D4": 26.9, "LC-ωPBE-D3(BJ)": 34.2}}], "forms_compared_with_outer_waters": {"about": "Each is from its own search, and as DFT left it. Their free energies are by ωB97M-V and the learned potential's vibrations, and are unsure by about 10 kJ/mol. ", "forms": [{"form": "[WO₃(OH)]⁻", "spin": "singlet", "shape": "tetrahedral", "donors": {"O": 3, "OH": 1}, "free_energy_kJ_per_mol": 0}, {"form": "[WO₂(OH)₃(H₂O)]⁻", "spin": "singlet", "shape": "octahedral", "donors": {"O": 2, "OH": 3, "H₂O": 1}, "free_energy_kJ_per_mol": 12}]}, "its_clusters_with_outer_waters": [{"hydrogen_bonds_given_to_the_outer_waters": 1, "hydrogen_bonds_taken_from_them": 6, "ωB97M-V_charge_on_them_e": -0.22, "B3LYP-D4_bonds_to_the_centre_Å": {"O": [1.767, 1.769, 1.77], "OH": [1.892]}, "ωB97M-V_chemical_potential_less_that_with_no_outer_waters_kJ_per_mol": 5.7}, {"hydrogen_bonds_given_to_the_outer_waters": 1, "hydrogen_bonds_taken_from_them": 7, "ωB97M-V_charge_on_them_e": -0.25, "B3LYP-D4_bonds_to_the_centre_Å": {"O": [1.768, 1.771, 1.773], "OH": [1.878]}, "ωB97M-V_chemical_potential_less_that_with_no_outer_waters_kJ_per_mol": -3.4}]}, {"species": "C₆H₆O", "spin": "singlet", "most_positive_proton": {"on": "O", "ωB97M-V_charge_e": 0.419, "B3LYP-D4_bond_length_Å": 0.97}, "ωB97M-V_most_negative_donor's_charge_e": -0.57, "ωB97M-V_levels_eV": {"highest filled": -8.625, "lowest empty": 1.173}, "ωB97M-V_dipole_D": 1.96, "ωB97M-V_SMD_solvation_energy_kJ_per_mol": -23.2, "CCSD_T1_diagnostic": 0.0111, "B3LYP-D4_zero_point_energy_kJ_per_mol": 273.9, "symmetry_number": 1, "searched": {"relaxations by the learned potential": 132, "constitutions ranked by DFT": 1, "forms that DFT began to relax": 1}, "its_clusters_with_outer_waters": [{"hydrogen_bonds_given_to_the_outer_waters": 1, "hydrogen_bonds_taken_from_them": 2, "ωB97M-V_charge_on_them_e": 0.02, "ωB97M-V_chemical_potential_less_that_with_no_outer_waters_kJ_per_mol": 15.0}, {"hydrogen_bonds_given_to_the_outer_waters": 1, "hydrogen_bonds_taken_from_them": 2, "ωB97M-V_charge_on_them_e": 0.0, "ωB97M-V_chemical_potential_less_that_with_no_outer_waters_kJ_per_mol": 13.9}, {"hydrogen_bonds_given_to_the_outer_waters": 1, "hydrogen_bonds_taken_from_them": 2, "ωB97M-V_charge_on_them_e": 0.0, "ωB97M-V_chemical_potential_less_that_with_no_outer_waters_kJ_per_mol": 15.1}]}, {"species": "[WO₂(C₆H₅O)(OH)₂]⁻", "spin": "singlet", "coordination_number": 5, "shape": "trigonal bipyramidal", "opposite_each_other": ["OH and phenolic O of C₆H₅O"], "bonds_to_the_centre": [{"donor": "phenolic O of C₆H₅O", "B3LYP-D4_lengths_Å": [1.979], "ωB97M-V_bond_orders": [0.64]}, {"donor": "O", "B3LYP-D4_lengths_Å": [1.751, 1.752], "ωB97M-V_bond_orders": [1.59, 1.55]}, {"donor": "OH", "B3LYP-D4_lengths_Å": [1.959, 2.0], "ωB97M-V_bond_orders": [0.73, 0.63]}], "ωB97M-V_charges_e": {"W": 2.09, "C₆H₅O": -0.52, "OH, on average": -0.49, "O, on average": -0.79}, "most_positive_proton": {"on": "O", "ωB97M-V_charge_e": 0.402, "B3LYP-D4_bond_length_Å": 0.97}, "ωB97M-V_levels_eV": {"highest filled": -8.458, "lowest empty": 0.635}, "ωB97M-V_dipole_D": 8.78, "ωB97M-V_SMD_solvation_energy_kJ_per_mol": -262.4, "CCSD_T1_diagnostic": 0.0193, "B3LYP-D4_zero_point_energy_kJ_per_mol": 331.4, "symmetry_number": 1, "searched": {"relaxations by the learned potential": 352, "constitutions ranked by DFT": 29, "forms that DFT began to relax": 18}, "other_forms": [{"form": "[WO₂(C₆H₅O)(OH)₂(H₂O)]⁻", "spin": "singlet", "shape": "octahedral", "donors": {"phenolic O of C₆H₅O": 1, "O": 2, "OH": 2, "H₂O": 1}, "free_energy_above_it_with_no_outer_waters_kJ_per_mol": {"ωB97M-V": 10.5, "PBE0-D3(BJ)": 15.8, "r²SCAN-D4": 10.3, "LC-ωPBE-D3(BJ)": 13.4}}, {"form": "[WO₃(C₆H₅O)]⁻", "spin": "singlet", "shape": "tetrahedral", "donors": {"phenolic O of C₆H₅O": 1, "O": 3}, "free_energy_above_it_with_no_outer_waters_kJ_per_mol": {"ωB97M-V": -4.6, "PBE0-D3(BJ)": -8.7, "r²SCAN-D4": -0.6, "LC-ωPBE-D3(BJ)": -5.5}}], "B3LYP-D4_harmonic_wavenumbers_cm⁻¹": "24 54 71 113 157 208 218 238 239 276 301 314 317 377 425 479 524 540 584 618 641 707 734 782 814 844 860 877 928 937 998 1008 1020 1040 1088 1149 1164 1282 1311 1358 1476 1511 1626 1644 3175 3182 3193 3198 3203 3784 3796", "B3LYP-D4_atoms_Å": "W 0.000 0.000 0.000; O -0.638 -1.582 -1.003; C -1.815 -2.089 -1.424; C -1.922 -3.479 -1.617; C -3.119 -4.030 -2.076; C -4.224 -3.212 -2.342; C -4.119 -1.831 -2.145; C -2.925 -1.265 -1.688; H -1.055 -4.110 -1.406; H -3.190 -5.111 -2.225; H -5.160 -3.648 -2.699; H -4.975 -1.182 -2.348; H -2.841 -0.188 -1.533; O -1.446 -0.553 1.266; O -0.341 1.170 -1.258; O 1.672 -0.517 -0.067; O 0.329 1.257 1.465; H -2.019 -1.276 0.972; H -0.451 1.627 1.907", "forms_compared_with_outer_waters": {"about": "Each is from its own search, and as DFT left it. Their free energies are by ωB97M-V and the learned potential's vibrations, and are unsure by about 10 kJ/mol. ", "forms": [{"form": "[WO₂(C₆H₅O)(OH)₂]⁻", "spin": "singlet", "shape": "trigonal bipyramidal", "donors": {"phenolic O of C₆H₅O": 1, "OH": 2, "O": 2}, "free_energy_kJ_per_mol": 0}, {"form": "[WO₂(C₆H₅O)(OH)₂(H₂O)]⁻", "spin": "singlet", "shape": "octahedral", "donors": {"phenolic O of C₆H₅O": 1, "O": 2, "OH": 2, "H₂O": 1}, "free_energy_kJ_per_mol": 13}]}, "its_clusters_with_outer_waters": [{"hydrogen_bonds_given_to_the_outer_waters": 1, "hydrogen_bonds_taken_from_them": 5, "ωB97M-V_charge_on_them_e": -0.22, "B3LYP-D4_bonds_to_the_centre_Å": {"phenolic O of C₆H₅O": [2.007], "O": [1.738, 1.768], "OH": [1.942, 1.977]}, "ωB97M-V_chemical_potential_less_that_with_no_outer_waters_kJ_per_mol": -0.2}], "the_first_cluster's_B3LYP-D4_atoms_Å": "W 0.000 0.000 0.000; O -0.445 -1.085 -1.629; C -1.399 -1.006 -2.584; C -1.619 -2.124 -3.408; C -2.592 -2.075 -4.409; C -3.359 -0.919 -4.601; C -3.140 0.192 -3.779; C -2.167 0.156 -2.776; H -1.024 -3.026 -3.246; H -2.753 -2.951 -5.042; H -4.121 -0.887 -5.383; H -3.732 1.101 -3.915; H -2.004 1.023 -2.138; O -1.897 -0.367 0.418; O 0.523 1.395 -0.952; O 1.347 -1.027 0.390; O -0.068 0.895 1.721; H -2.385 -1.095 -0.047; H -0.838 1.451 1.921; O 1.943 0.856 -3.285; H 1.463 1.073 -2.453; H 1.951 -0.126 -3.295; O -5.465 -1.585 1.125; H -6.273 -2.081 1.326; H -5.758 -0.728 0.714; O -0.529 3.413 -2.555; H -0.165 2.755 -1.922; H -0.434 2.964 -3.425; O -3.168 3.479 -1.901; H -3.644 3.063 -2.635; H -2.213 3.459 -2.175; O -5.989 0.815 -0.004; H -6.131 0.722 -0.958; H -5.088 1.232 0.085; O -3.435 -2.399 -0.530; H -3.693 -2.286 -1.458; H -4.243 -2.194 -0.001; O 4.199 -1.899 -1.359; H 3.373 -2.001 -1.887; H 4.862 -2.428 -1.827; O -3.301 -0.761 2.792; H -4.115 -1.080 2.351; H -2.702 -0.573 2.036; O -0.113 1.830 -4.856; H 0.648 1.412 -4.383; H -0.846 1.206 -4.734; O 1.872 -1.913 -2.846; H 1.666 -2.584 -3.514; H 1.035 -1.766 -2.347; O -3.531 1.881 0.328; H -3.335 2.417 -0.477; H -2.915 1.113 0.306; O 4.479 0.859 -1.921; H 3.656 0.974 -2.439; H 4.462 -0.094 -1.683"}], "run_times": ["a search by a learned potential (OrbMol-v2, with a cheap continuum), with single points by B3LYP-D4 in C-PCM water in PySCF, 3 runs (3 to 15 atoms): 18 to 106 s each on 8 vCPUs (AMD EPYC, Intel Xeon).", "relaxation of the likeliest forms by B3LYP-D4 in C-PCM water, in PySCF, 3 runs (3 to 13 atoms): 17 to 151 s each on 4 vCPUs (AMD EPYC).", "a search by a learned potential (OrbMol-v2, with a cheap continuum), with single points and forces by B3LYP-D4 in C-PCM water in PySCF, 2 runs (15 to 25 atoms): 215 to 718 s each on 8 vCPUs (AMD EPYC, Intel Xeon).", "relaxation of the likeliest forms by B3LYP-D4 in C-PCM water, in PySCF, 5 runs (12 to 25 atoms): 144 to 850 s each on 8 vCPUs (AMD EPYC, Intel Xeon).", "a search by a learned potential (OrbMol-v2, with a cheap continuum and a closed-shell stand-in for the centre), with single points by B3LYP-D4 in C-PCM water in PySCF (15 atoms): 76 s on 8 vCPUs (AMD EPYC).", "a search by a learned potential (OrbMol-v2, with a cheap continuum and a closed-shell stand-in for the centre), with single points and forces by B3LYP-D4 in C-PCM water in PySCF, 2 runs (15 to 25 atoms): 191 to 729 s each on 8 vCPUs (AMD EPYC).", "vibrations by B3LYP-D4 in C-PCM water, in PySCF, 5 runs (3 to 13 atoms): 5 to 345 s each on 4 vCPUs (AMD EPYC).", "def2-TZVPD single points in PySCF, in four functionals in SMD water, and in ωB97M-V also in C-PCM and a vacuum, 10 runs (3 to 22 atoms): 11 to 1,150 s each on 4 vCPUs (AMD EPYC, Intel Xeon).", "a search for forms with more bound waters by a learned potential (OrbMol-v2, with a cheap continuum), with single points by B3LYP-D4 in C-PCM water in PySCF, 2 runs (15 to 25 atoms): 35 to 114 s each on 8 vCPUs (AMD EPYC).", "a search of outer waters by a learned potential (OrbMol-v2, with a cheap continuum), 9 runs (42 to 58 atoms): 500 to 2,057 s each on 32 vCPUs (AMD EPYC, Intel Xeon).", "relaxation with outer waters by B3LYP-D4 in C-PCM water, in PySCF, 15 runs (42 to 58 atoms): 419 to 2,142 s each on 16 vCPUs (AMD EPYC, Intel Xeon).", "a search of outer waters by a learned potential (OrbMol-v2, with a cheap continuum), with a closed-shell stand-in for the centre, 6 runs (42 to 58 atoms): 504 to 2,270 s each on 32 vCPUs (AMD EPYC, Intel Xeon).", "def2-TZVPD single points in PySCF, in three functionals in SMD water, 7 runs (42 to 49 atoms): 573 to 1,186 s each on 16 vCPUs (AMD EPYC, Intel Xeon).", "vibrations with outer waters by B3LYP-D4 in C-PCM water, in PySCF, 7 runs (42 to 55 atoms): 1,588 to 3,393 s each on 32 vCPUs (AMD EPYC, Intel Xeon).", "vibrations by B3LYP-D4 in C-PCM water, in PySCF, 3 runs (16 to 22 atoms): 247 to 745 s each on 16 vCPUs (AMD EPYC, Intel Xeon).", "def2-TZVPD single points in PySCF, in three functionals in SMD water, 2 runs (55 to 58 atoms): 1,240 to 1,434 s each on 32 vCPUs (AMD EPYC, Intel Xeon)."]}